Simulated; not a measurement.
{"formula": "Y2Pt3Al5", "space_group": "Cmc2_1", "property": "Bader charges", "method": {"name": "r²SCAN, with Bader's analysis of the density", "program": "our DFT code", "known_error": "In our tests on over 100 crystals, our DFT code's and VASP's mean charges of an element differed by 0.01 e in the median, and by about 0.3 e at most, in perchlorates, where our DFT code's match a calculation with all the electrons."}, "notes": ["Sites are numbered by element in the order of the structure's list, and are given only where an element's atoms differ by 0.05 e or more.", "A Bader charge is not an oxidation state: in a salt it's usually smaller, and in an alloy it also counts how the atoms share the space.", "Our own script averages the atoms' charges, and gives any maximum of the density on a bond between two like atoms of a non-metal or metalloid to those atoms.", "Electrons between the atoms, as in an electride, count as an atom's unless the density has a maximum there.", "The values leave out spin–orbit coupling."], "structure": {"cell": {"a": 4.294, "b": 25.004, "c": 6.72}, "sites": [["Y", "4a", 0, 0.0188, 0], ["Y", "4a", 0, 0.3253, 0.034], ["Pt", "4a", 0, 0.1078, 0.7434], ["Pt", "4a", 0, 0.2734, 0.5527], ["Pt", "4a", 0, 0.4492, 0.7828], ["Al", "4a", 0, 0.1009, 0.3558], ["Al", "4a", 0, 0.2065, 0.8486], ["Al", "4a", 0, 0.2121, 0.2498], ["Al", "4a", 0, 0.3739, 0.506], ["Al", "4a", 0, 0.4457, 0.1717]], "relaxed_in": "r²SCAN", "starting_structure": "a calculated one from the Alexandria database"}, "values": {"mean_charges_e": {"Y": 1.68, "Pt": -3.62, "Al": 1.5}, "charges_of_unlike_sites_e": {"Y1": 1.71, "Y2": 1.64, "Pt1": -3.38, "Pt2": -4.07, "Pt3": -3.4, "Al1": 1.18, "Al2": 1.81, "Al3": 1.31, "Al4": 1.64, "Al5": 1.55}, "mean_basin_volumes_Å3": {"Y": 14.8, "Pt": 34.6, "Al": 9.4}}, "ground_state": {"method": "r²SCAN", "program": "our DFT code", "energy_above_hull_meV_per_atom": 30, "magnetic_order": "none"}, "run_times": {"this_property": ["Our DFT code, r²SCAN single point with Bader charges (20 atoms, 336 k-points): 38 s on 16 vCPUs (AMD EPYC)."]}}